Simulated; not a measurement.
{"formula": "YCuZrS4", "space_group": "Imma", "property": "electric field gradients and quadrupole couplings", "method": {"name": "r²SCAN", "program": "dft", "known_error": "In our tests on 74 crystals, 83 quadrupole couplings of various elements lay typically 10% from the measured ones, and within 25% four times in five, though small ones can be far off."}, "notes": ["The gradients are for atoms at rest. Vzz is the tensor's principal value of largest size. A coupling is the size of eQVzz/h, for the isotope's tabulated quadrupole moment Q (Stone, IAEA, INDC(NDS)-0833, 2021). A site's number counts its element's sites in the structure's order.", "The remaining notes are on the crystal's structure and ground state.", "r²SCAN puts Cu's and Ag's filled d levels too high, so such a compound's gap is typically 0.6 to 1.1 eV too narrow, and can close."], "values": {"sites": {"Y": {"Vzz_1e21_V_per_m2": 1.98, "asymmetry": 0.43}, "Cu": {"Vzz_1e21_V_per_m2": 0.72, "asymmetry": 0.76, "Vzz_axis": "along b", "isotope": "63Cu", "quadrupole_coupling_size_MHz": 3.84, "highest_NQR_line_MHz": 2.1}, "Zr": {"Vzz_1e21_V_per_m2": -3.9, "asymmetry": 0.49, "isotope": "91Zr", "quadrupole_coupling_size_MHz": 16.6, "highest_NQR_line_MHz": 4.77}, "S1": {"Vzz_1e21_V_per_m2": 3.82, "asymmetry": 0.67, "isotope": "33S", "quadrupole_coupling_size_MHz": 6.41, "highest_NQR_line_MHz": 3.44}, "S2": {"Vzz_1e21_V_per_m2": 4.02, "asymmetry": 0.27, "isotope": "33S", "quadrupole_coupling_size_MHz": 6.75, "highest_NQR_line_MHz": 3.41}}}, "structure": {"cell": {"a": 7.468, "b": 7.609, "c": 10.706}, "sites": [["Y", "4a", 0, 0, 0], ["Cu", "4e", 0, 0.25, 0.6218], ["Zr", "4c", 0.25, 0.25, 0.25], ["S", "8h", 0, 0.0113, 0.2548], ["S", "8i", 0.2446, 0.25, 0.4891]], "relaxed_in": "r²SCAN", "starting_structure": "a calculated one from the Alexandria database"}, "ground_state": {"method": "r²SCAN", "program": "dft", "energy_above_hull_meV_per_atom": 8, "magnetic_order": "none"}, "notes_on_the_results": {"notes": ["By Löwdin's projections, Cu's d orbitals hold 9.78 electrons, and dxy + dx²−y² − (dxz + dyz)/2 − dz² is 0.00, with z along the axis of Vzz. These counts move charge from anions to cations, so they compare only between sites with like neighbours, and to about 0.03 electron. A positive imbalance makes Vzz more positive, but uneven p orbitals, which aren't counted, often outweigh it."]}, "run_times": {"this_property": ["r²SCAN single point with electric field gradients (14 atoms, 5×5×5 k-mesh): 12 s on 4 vCPUs (AMD EPYC).", "r²SCAN single point (14 atoms, 5×5×5 k-mesh): 20 s on 4 vCPUs (AMD EPYC).", "Together these used 2.1 vCPU-minutes."]}}